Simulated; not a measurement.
{"formula": "MoO3", "space_group": "P-1", "property": "electric field gradients and quadrupole couplings", "method": {"name": "r²SCAN", "program": "dft", "known_error": "In our tests on 74 crystals, 83 quadrupole couplings of various elements lay typically 10% from the measured ones, and within 25% four times in five, though small ones can be far off."}, "notes": ["The gradients are for atoms at rest. Vzz is the tensor's principal value of largest size. A coupling is the size of eQVzz/h, for the isotope's tabulated quadrupole moment Q (Stone, IAEA, INDC(NDS)-0833, 2021). A site's number counts its element's sites in the structure's order.", "The remaining notes are on the crystal's structure and ground state.", "The gap in r²SCAN is typically 20 to 30% too narrow, by our tests."], "caution": "Some of these results are doubtful; see the notes after them.", "structure": {"cell": {"a": 7.243, "b": 7.555, "c": 7.821, "alpha": 88.72, "beta": 88.91, "gamma": 88.82}, "sites": [["Mo", "2i", 0.2589, 0.0384, 0.288], ["Mo", "2i", 0.2493, 0.5331, 0.7085], ["Mo", "2i", 0.2508, 0.5419, 0.2129], ["Mo", "2i", 0.241, 0.0296, 0.7925], ["O", "2i", 0.0009, 0.9649, 0.7881], ["O", "2i", 0.0023, 0.4635, 0.2842], ["O", "2i", 0.2072, 0.0506, 0.5031], ["O", "2i", 0.2109, 0.5518, 0.9967], ["O", "2i", 0.2141, 0.2599, 0.7871], ["O", "2i", 0.2102, 0.7604, 0.2763], ["O", "2i", 0.2872, 0.2598, 0.224], ["O", "2i", 0.2891, 0.7605, 0.7133], ["O", "2i", 0.2889, 0.4838, 0.4968], ["O", "2i", 0.2917, 0.9825, 0.0032], ["O", "2i", 0.4975, 0.4634, 0.7884], ["O", "2i", 0.4993, 0.9641, 0.2924]], "relaxed_in": "r²SCAN", "starting_structure": "a guess, made by putting other elements into another crystal's structure, and relaxing or resizing it with learned potentials"}, "values": {"sites": {"Mo1": {"Vzz_1e21_V_per_m2": 8.07, "asymmetry": 0.8, "isotope": "95Mo", "quadrupole_coupling_size_MHz": 4.3, "highest_NQR_line_MHz": 1.17}, "Mo2": {"Vzz_1e21_V_per_m2": 8.65, "asymmetry": 0.86, "isotope": "95Mo", "quadrupole_coupling_size_MHz": 4.6, "highest_NQR_line_MHz": 1.25}, "Mo3": {"Vzz_1e21_V_per_m2": 8.28, "asymmetry": 0.74, "isotope": "95Mo", "quadrupole_coupling_size_MHz": 4.41, "highest_NQR_line_MHz": 1.22}, "Mo4": {"Vzz_1e21_V_per_m2": 8.66, "asymmetry": 0.92, "isotope": "95Mo", "quadrupole_coupling_size_MHz": 4.61, "highest_NQR_line_MHz": 1.23}, "O1": {"Vzz_1e21_V_per_m2": 5.83, "asymmetry": 0.11, "Vzz_axis": "at 20° to its shortest bond (to Mo)", "isotope": "17O", "quadrupole_coupling_size_MHz": 3.61, "highest_NQR_line_MHz": 1.08}, "O2": {"Vzz_1e21_V_per_m2": 5.57, "asymmetry": 0.21, "Vzz_axis": "along a (towards a neighbouring Mo)", "isotope": "17O", "quadrupole_coupling_size_MHz": 3.45, "highest_NQR_line_MHz": 1.03}, "O3": {"Vzz_1e21_V_per_m2": 1.62, "asymmetry": 0.99, "isotope": "17O", "quadrupole_coupling_size_MHz": 1.0, "highest_NQR_line_MHz": 0.266}, "O4": {"Vzz_1e21_V_per_m2": -1.66, "asymmetry": 0.9, "Vzz_axis": "at 74° to its shortest bond (to Mo)", "isotope": "17O", "quadrupole_coupling_size_MHz": 1.03, "highest_NQR_line_MHz": 0.277}, "O5": {"Vzz_1e21_V_per_m2": -2.67, "asymmetry": 1.0, "isotope": "17O", "quadrupole_coupling_size_MHz": 1.65, "highest_NQR_line_MHz": 0.437}, "O6": {"Vzz_1e21_V_per_m2": 3.74, "asymmetry": 0.6, "Vzz_axis": "at 30° to its shortest bond (to Mo)", "isotope": "17O", "quadrupole_coupling_size_MHz": 2.31, "highest_NQR_line_MHz": 0.654}, "O7": {"Vzz_1e21_V_per_m2": -3.34, "asymmetry": 0.88, "Vzz_axis": "at 70° to its shortest bond (to Mo)", "isotope": "17O", "quadrupole_coupling_size_MHz": 2.07, "highest_NQR_line_MHz": 0.557}, "O8": {"Vzz_1e21_V_per_m2": 3.13, "asymmetry": 0.54, "Vzz_axis": "at 23° to its shortest bond (to Mo)", "isotope": "17O", "quadrupole_coupling_size_MHz": 1.94, "highest_NQR_line_MHz": 0.552}, "O9": {"Vzz_1e21_V_per_m2": 2.08, "asymmetry": 0.69, "Vzz_axis": "at 36° to its shortest bond (to Mo)", "isotope": "17O", "quadrupole_coupling_size_MHz": 1.29, "highest_NQR_line_MHz": 0.358}, "O10": {"Vzz_1e21_V_per_m2": 2.1, "asymmetry": 0.72, "Vzz_axis": "at 39° to its shortest bond (to Mo)", "isotope": "17O", "quadrupole_coupling_size_MHz": 1.3, "highest_NQR_line_MHz": 0.36}, "O11": {"Vzz_1e21_V_per_m2": 5.57, "asymmetry": 0.16, "Vzz_axis": "along a (towards a neighbouring Mo)", "isotope": "17O", "quadrupole_coupling_size_MHz": 3.45, "highest_NQR_line_MHz": 1.03}, "O12": {"Vzz_1e21_V_per_m2": 5.89, "asymmetry": 0.14, "Vzz_axis": "at 22° to its shortest bond (to Mo)", "isotope": "17O", "quadrupole_coupling_size_MHz": 3.64, "highest_NQR_line_MHz": 1.09}}}, "ground_state": {"method": "r²SCAN", "program": "dft", "energy_above_hull_meV_per_atom": 0, "magnetic_order": "none"}, "notes_on_the_results": {"notes": ["By Löwdin's projections, O1's p orbital along the axis of Vzz holds 1.51 electrons, and the two across it 1.66 each on average; O12's p orbital along the axis of Vzz holds 1.51 electrons, and the two across it 1.66 each on average; O2's p orbital along the axis of Vzz holds 1.51 electrons, and the two across it 1.65 each on average. These counts move charge from anions to cations, so they compare only between sites with like neighbours, and to about 0.03 electron. In our tests an imbalance of under 0.2 electron followed the gradient poorly.", "Where the asymmetry is near 1, Vzz's sign and axis say little."]}, "run_times": {"this_property": ["r²SCAN single point with electric field gradients (32 atoms, 96 k-points): 24 s on 16 vCPUs (AMD EPYC).", "r²SCAN single point (32 atoms, 96 k-points): 28 s on 16 vCPUs (AMD EPYC).", "Together these used 14 vCPU-minutes."]}}